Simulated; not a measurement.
{"formula": "Rb2MnV2O7", "space_group": "P4_2/mnm", "property": "effective masses", "method": {"name": "r²SCAN+U without spin–orbit coupling or phonons, as the bare bands' conductivity masses, averaged over each edge's carriers at 300 K", "program": "The DFT code and BoltzTraP2 26.3.1"}, "notes": ["A carrier's mass is the harmonic mean over directions.", "The distance to the next band is the least at one k-point, among the states within 0.1 eV of the edge.", "The moments are held in their order, which a real crystal may have lost at 300 K. Another order, even of nearly the same energy, can halve or double a heavy mass.", "Values are capped at 50 mₑ. A heavier mass is only rough, and the interpolation's noise can make it far too light.", "These masses can depend strongly on the U, and with the same U two codes differed by a quarter in one of our tests. Real carriers in such a crystal may hop as small polarons, which are left out.", "The remaining notes are on the crystal's structure and ground state.", "In our tests on oxides of divalent Mn or Ni, the gap in r²SCAN with a U was mostly too narrow, by up to 1.8 eV.", "r²SCAN+U can choose the wrong magnetic order, or give one to a crystal that really has none."], "caution": "Some of these results are doubtful; see the notes after them.", "values": {"electron_mass_mₑ": 21, "electron_masses_by_direction_mₑ": {"in the ab plane": 14, "along c": "over 50"}, "electron_density_of_states_mass_mₑ": 19, "effective_density_of_conduction_states_at_300_K_per_cm3": 2.1e+21, "conduction_bottom_at": "X", "distance_to_the_next_conduction_band_of_its_spin_eV": 0.0, "hole_mass_mₑ": "over 50", "hole_masses_by_direction_mₑ": {"in the ab plane": "over 50", "along c": "over 50"}, "hole_density_of_states_mass_mₑ": 28, "effective_density_of_valence_states_at_300_K_per_cm3": 3.7e+21, "valence_top_at": "A", "distance_to_the_next_valence_band_of_its_spin_eV": 0.0}, "structure": {"cell": {"a": 8.587, "c": 11.852}, "sites": [["Rb", "4f", 0.1488, 0.1488, 0], ["Rb", "4g", 0.3204, 0.6796, 0], ["Mn", "4d", 0, 0.5, 0.25], ["V", "8j", 0.3606, 0.3606, 0.2149], ["O", "4e", 0, 0, 0.3375], ["O", "8j", 0.36, 0.36, 0.3539], ["O", "16k", 0.0869, 0.6833, 0.3386]], "relaxed_in": "r²SCAN+U (U = 1.7 eV on Mn and 1 eV on V)", "starting_structure": "a calculated one from the Materials Project"}, "ground_state": {"method": "r²SCAN+U", "program": "dft", "energy_above_hull_meV_per_atom": 0, "magnetic_order": "antiferromagnetic"}, "notes_on_the_results": {"notes": ["Electrons, whose edge lies at X: 14.3 mₑ in the ab plane and 180 along c, with a harmonic mean of 20.6. Their density-of-states mass, with all bands and valleys, is 19.1 mₑ. Two bands of one spin meet at the edge, to within 5 meV.", "The valence band comes within 0.02 eV of its top at X too.", "Holes, whose edge lies at A: 400 mₑ in the ab plane and 5900 along c, with a harmonic mean of 580. Their band comes within 0.02 eV of that edge at X, where the gap counts as direct. Their density-of-states mass, with all bands and valleys, is 27.7 mₑ. Two bands of one spin meet at the edge, to within 5 meV."], "on_the_method": {"known_error": "We have no test on magnets or on bands as narrow as its electrons' and holes', whose masses depend strongly on the functional and the U, and whose real carriers often hop as small polarons."}}, "run_times": {"this_property": ["r²SCAN+U single point with band energies, 7 runs (48 atoms, 54 k-points, spin-polarised): from 49 s (bands at 1 k-point) to 7.0 min (bands at 160 k-points) on 16 vCPUs (AMD EPYC), summing to 31 min.", "BoltzTraP2, band interpolation and Boltzmann transport (48 atoms, 32 bands, 61 irreducible k-points): 6 s on 4 vCPUs (AMD EPYC).", "Together these used 8.4 vCPU-hours."]}}